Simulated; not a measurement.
{"formula": "Cr5B3", "space_group": "I4/mcm", "property": "relaxed structure and ground state", "method": {"name": "optB86b-vdW", "program": "VASP 6.6.1", "in_general": "The crystal is relaxed with density functional theory in VASP, a plane-wave PAW code, using optB86b-vdW, a nonlocal van der Waals functional, with spin. DFT starts from a learned potential's guess (PET-MAD or PET-OMat) where that lies near the starting structure, and from the starting structure too where the guess goes far. A few collinear magnetic orders are tried wherever a moment survives, and the relaxation keeps the starting symmetry unless such an order lowers it. All this is at 0 K, for perfectly ordered crystals, without zero-point energy, spin–orbit coupling or a Hubbard U. VASP gives the energies, forces and stresses, and our own optimiser moves the atoms and the cell, with the stress corrected for the finite cutoff."}, "values": {"volume_Å3_per_atom": 9.07, "density_g_per_cm3": 6.69, "formation_energy_eV_per_atom": -0.427, "band_gap_eV": 0.0, "magnetic_order": "none"}, "structure": {"cell": {"a": 5.414, "c": 9.908}, "sites": [["Cr", "4c", 0, 0, 0], ["Cr", "16l", 0.1712, 0.6712, 0.1464], ["B", "4a", 0, 0, 0.25], ["B", "8h", 0.3817, 0.8817, 0]], "relaxed_in": "optB86b-vdW", "starting_structure": "a calculated one from the Materials Project", "before_relaxation": {"space_group": "I4/mcm", "cell": {"a": 5.41, "c": 9.864}, "sites": [["Cr", "4c", 0, 0, 0], ["Cr", "16l", 0.1711, 0.6711, 0.146], ["B", "4a", 0, 0, 0.25], ["B", "8h", 0.3819, 0.8819, 0]]}}, "notes_on_the_results": {"notes": ["Relaxed Cr₅B₃: space group I4/mcm, 16 atoms in the primitive cell, 9.07 Å³ per atom, 6.69 g/cm³", "Neighbours: Cr1 has 6 B (4 at 2.16 and 2 at 2.48 Å) and 8 Cr at 2.48 Å [CrB₆ octahedron, uneven bonds]. Cr2 has 5 B (2 at 2.15, 1 at 2.17 and 2 at 2.25 Å) and 11 Cr at 2.38 to 2.90 Å. B1 has 10 Cr (8 at 2.25 and 2 at 2.48 Å). B2 has 1 B at 1.81 Å and 8 Cr (4 at 2.15, 2 at 2.16 and 2 at 2.17 Å).", "Formation energy: −0.427 eV per atom, from antiferromagnetic bcc Cr (space group Im-3m) and α-rhombohedral B (space group R-3m).", "Magnetism: no moments. No lower state came from starting with parallel or opposed spins.", "Band gap (optB86b-vdW): none, so it is a metal. The density of states at the Fermi level, averaged over about 0.1 eV, is 0.76 per eV per atom."]}, "run_times": {"this_calculation": ["The learned potential PET-OMat, first guess at the structure, which DFT may not use (16 atoms): 9 s on 4 vCPUs (AMD EPYC).", "VASP, optB86b-vdW single point, 19 runs: from 58 s (16 atoms, 200 k-points, light settings) to 8.7 min (32 atoms, 100 k-points, spin-polarised, light settings) on 32 vCPUs, summing to 55 min.", "The learned potential PET-OMat, finite-difference Hessian to precondition DFT's relaxation (16 atoms): 9 s on 4 vCPUs (AMD EPYC).", "VASP, optB86b-vdW relaxation (16 atoms, 147 k-points, 4 steps): 2.9 min on 32 vCPUs (AMD EPYC).", "VASP, optB86b-vdW single point with band energies (16 atoms, 288 k-points, bands at 90 k-points): 4.0 min on 32 vCPUs (Intel Xeon).", "Together these used 33 vCPU-hours."]}}